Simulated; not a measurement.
{"formula": "La2Rh3AuSn4", "space_group": "P-4m2", "property": "optical response and colour of a metal", "method": {"name": "r²SCAN", "program": "dft", "known_error": "In our tests on 21 metals, its reflectance near 633 nm missed the measured one by 4 percentage points in the median, but by 19 to 28 in copper, TiN and AuAl₂, and in an earlier test by 38 in VN."}, "notes": ["The spectrum is that of independent particles, without local fields or spin–orbit coupling. The free electrons' damping isn't calculated, but taken as 0.1 eV. The transitions between bands are smeared by 0.1 eV, and their lifetimes, which would smooth peaks and dips, are left out.", "A reflectance is a flat surface's at normal incidence, and the colour is that of its mirror reflection in daylight. They and ε are means over polarisations. The film is free-standing and has that mean ε, and the sunlight is AM1.5G. The sphere is far smaller than the wavelength, and a value for a range is a mean over photon energy. The dip is the lowest clear local minimum from 390 to 750 nm, and its place is only rough.", "r²SCAN misplaces the f levels of La, so the transitions from or to them are unreliable.", "The lowest plasmon is taken as the first energy at which ε₁ rises through zero with an ε₂ under 2, or under 5 if that zero is sharp. The strongest peak of energy loss can lie far higher. Over 8 eV ε₁ often grazes zero, so the plasmon can be many eV wide, and another zero could have counted. Its energy hasn't been tested against measurement."], "values": {"unscreened_plasma_energy_of_free_electrons_eV": 4.14, "least_unscreened_plasma_energy_over_polarisations_eV": 2.89, "polarisation_of_plasmon_and_onset": "across c", "lowest_plasmon_eV": 13.35, "interband_onset_eV": null, "reflectance_percent": {"450 nm": 37, "550 nm": 49, "633 nm": 48, "650 nm": 49}, "permittivity_at_633_nm": {"ε1": -1.2, "ε2": 12}, "dip_in_reflectance": {"wavelength_nm": 400, "reflectance_percent": 34}, "interband_ε2": {"0.5 eV": 79, "0.75 eV": 42, "1 eV": 25, "1.25 eV": 16, "1.5 eV": 13, "2 eV": 12, "3 eV": 7.9, "5 eV": 7.5}, "plasmonic_quality_−ε1/ε2_at_633_nm": 0.1, "colour_CIELAB": {"L*": 75, "a*": -4, "b*": 11, "C*": 12}, "sunlight_absorbed_by_an_opaque_piece_percent": 42, "daylight_through_a_10_nm_film_percent": 36, "width_of_hyperbolic_range_eV": 0.0, "absorption_of_a_small_sphere_in_water_um2_per_um3": {"400 to 700 nm": 23, "700 to 1350 nm": 7.9}, "mean_interband_ε2_from_800_to_2500_nm": 31}, "structure": {"cell": {"a": 4.608, "c": 10.581}, "sites": [["La", "2g", 0, 0.5, 0.2499], ["Rh", "1a", 0, 0, 0], ["Rh", "2g", 0, 0.5, 0.624], ["Au", "1b", 0.5, 0.5, 0], ["Sn", "1c", 0.5, 0.5, 0.5], ["Sn", "1d", 0, 0, 0.5], ["Sn", "2g", 0, 0.5, 0.8664]], "relaxed_in": "r²SCAN", "starting_structure": "a calculated one from the Alexandria database"}, "ground_state": {"method": "r²SCAN", "program": "dft", "energy_above_hull_meV_per_atom": 33, "magnetic_order": "none"}, "notes_on_the_results": {"notes": ["The free electrons' plasma energy is 4.14 eV (4.6 across c and 2.9 along c). The plasmon is given for light polarised across c, where the crystal conducts best. That polarisation's ε₁ first rises through zero at 2.73 eV, but with an ε₂ of 7.6 that is too damped to count as a plasmon. The lowest zero that is sharp, or has little loss, is the plasmon at 13.35 eV.", "Up to 8 eV, the mean ε₂ of the transitions between bands has a local peak of 10 at 3.9 eV. For light polarised across c, the ε₂ of the transitions between bands is already over 1 at 0.3 eV, the lowest energy that is looked at, so no onset is given. A clear window, in which it stays under 1 just above the plasmon, is looked for only where the plasmon lies under 5 eV.", "At 633 nm, depending on the polarisation, it reflects 49% across c and 45% along c, a contrast of 4 points.", "Between 0.5 and 5 eV, a small sphere of it in water absorbs with its most prominent peak at 2.72 eV, where its cross-section for each volume is 30 μm² per μm³ and ε is −0.06 + 7.6i for the polarisation that absorbs most. By 5 eV that cross-section has risen further, to 54. The sphere's plasmon needs ε₁ near −3.5 and a small ε₂.", "From 4.97 eV to 5.43 eV, ε₁ is negative for one polarisation and positive for another, and that is the widest of several such stretches. But to count as hyperbolic it has to be larger in size than ε₂ in both, and no such range is 0.05 eV wide. Within that stretch it comes nearest at 5.28 eV, where ε is 1.3 + 8.9i across c and −0.41 + 7.3i along c."]}, "run_times": {"this_property": ["r²SCAN single point with independent-particle optics (10 atoms, 256 k-points, 128-point k-mesh for the optics, 181 bands, k·p interpolation between the k-points): 3.1 min on 4 vCPUs (AMD EPYC)."]}}